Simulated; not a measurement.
{"formula": "La4SnAs2Se", "space_group": "P2/m", "property": "plasma frequency and Fermi velocity", "method": {"name": "r²SCAN+rVV10", "program": "The DFT code and BoltzTraP2 26.3.1", "known_error": "In our tests on 28 metals, its plasma frequencies missed the measured ones by 13% in the median and were mostly too high, most of all in the magnets Fe and FeSn, at 1.7 and 2.6 times the measured."}, "notes": ["BoltzTraP2 interpolated the bands from 1744 irreducible k-points. The sums over the Fermi surface are at 300 K, without spin–orbit coupling. The plasma frequency is Drude's, unscreened. All electrons are taken to have one mean free path λ, which isn't calculated. Correlations that make electrons heavier are left out."], "values": {"plasma_frequency_eV": 1.76, "rms_fermi_velocity_1e5_m_per_s": 4.45, "resistivity_times_mean_free_path_1e-16_ohm_m2": 73.8, "lowest_plasma_frequency_eV": 1.41, "highest_plasma_frequency_eV": 2.02, "resistivity_times_mean_free_path_along_best_axis_1e-16_ohm_m2": 54.2, "resistivity_times_mean_free_path_along_worst_axis_1e-16_ohm_m2": 102}, "structure": {"cell": {"a": 7.662, "b": 4.395, "c": 7.696, "beta": 109.16}, "sites": [["La", "2m", 0.2472, 0, 0.739], ["La", "2n", 0.2579, 0.5, 0.2617], ["Sn", "1a", 0, 0, 0], ["As", "1f", 0, 0.5, 0.5], ["As", "1g", 0.5, 0, 0.5], ["Se", "1e", 0.5, 0.5, 0]], "relaxed_in": "r²SCAN+rVV10", "starting_structure": "a calculated one from the Alexandria database"}, "ground_state": {"method": "r²SCAN+rVV10", "program": "dft", "energy_above_hull_meV_per_atom": 52, "magnetic_order": "none"}, "notes_on_the_results": {"notes": ["The plasma frequency is 2.02 eV along b, 1.78 at 2° from [10−1] and 1.41 at 3° from [101], with a root mean square of 1.76. On their own k-mesh, these sums have 0.18 states per eV and atom at the Fermi level.", "The resistivity times λ is 54.2 × 10⁻¹⁶ Ω m² along b, 80.8 at 7° from [10−1] and 102 at 7° from [101], with a harmonic mean of 73.8."]}, "run_times": {"this_property": ["r²SCAN+rVV10 single point with band energies, 7 runs (8 atoms, 200 k-points): from 15 s (bands at 91 k-points) to 51 s (bands at 1,744 k-points) on 16 vCPUs (AMD EPYC), summing to 2.7 min.", "BoltzTraP2, band interpolation and Boltzmann transport, 4 runs (8 atoms, 5 bands): from 2 s (91 irreducible k-points) to 15 s (1,744 irreducible k-points) on 4 vCPUs (AMD EPYC), summing to 23 s.", "Together these used 45 vCPU-minutes."]}}